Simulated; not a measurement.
{"formula": "La3ScIn2", "space_group": "Cmmm", "property": "relaxed structure and formation energy", "method": {"name": "r²SCAN", "program": "dft", "known_error": "On alloys and other crystals with few anions or none in our tests, it missed measured formation enthalpies by 0.05 eV per atom and volumes by 1.5% on average. Its competing phases and elements may have used any of our builds. Put on one zero, their energies agreed within 0.13 meV per atom in nine of ten, but about one magnetic run in fifty ended in another state."}, "notes": ["The hull is built from a list of measured and predicted phases of these elements, in the same method. Most of those were relaxed by a learned potential and then loosely by DFT, which in a few left the potential's cell as it was.", "In our tests the cohesive energies of 22 transition metals missed by 0.4 eV per atom on average, and a compound carries its elements' errors in proportion.", "The states at the Fermi level are averaged over about 0.1 eV.", "A label such as La1 counts that element's sites, in the structure's order.", "The formation energy is relative to double hcp La, hcp Sc (ferromagnetic in r²SCAN, unlike the real metal; the moments lower that metal by about 40 meV per Sc atom) and tetragonal In.", "Our list of phases has no other structure of this formula, so none was compared."], "caution": "Some of these results are doubtful; see the notes after them.", "structure": {"cell": {"a": 5.04, "b": 15.984, "c": 4.58}, "sites": [["La", "2a", 0, 0, 0], ["La", "4i", 0, 0.3199, 0], ["Sc", "2c", 0.5, 0, 0.5], ["In", "4j", 0, 0.1462, 0.5]], "relaxed_in": "r²SCAN", "before_relaxation": {"source": "a calculated one from the Alexandria database", "space_group": "Cmmm", "cell": {"a": 5.061, "b": 15.665, "c": 4.613}, "sites": [["La", "2a", 0, 0, 0], ["La", "4i", 0, 0.3254, 0], ["Sc", "2c", 0.5, 0, 0.5], ["In", "4j", 0, 0.1511, 0.5]]}}, "values": {"formation_energy_eV_per_atom": -0.422, "energy_above_hull_meV_per_atom": 71, "cohesive_energy_eV_per_atom": 3.86, "band_gap_eV": 0.0, "states_at_fermi_level_per_eV_per_atom": 0.89, "unenhanced_sommerfeld_coefficient_mJ_per_K2_per_mol_of_atoms": 2.11, "density_g_per_cm3": 6.22, "volume_Å3_per_atom": 30.74, "magnetic_order": "antiferromagnetic", "kind_of_order_is_decided_in_this_method": true, "net_moment_μB_per_formula_unit": 0.0, "dimensions_of_bonding": 3, "is_polar": false, "nearest_neighbours_Å": {"La–In": 3.27, "La–La": 3.37, "La–Sc": 3.4}, "neighbours": {"La1": "4 In at 3.27 Å, 4 Sc at 3.40 Å and 4 La at 3.83 Å [cuboctahedron]", "La2": "4 La (2 at 3.37 and 2 at 3.83 Å), 6 In (4 at 3.45 and 2 at 3.60 Å) and 2 Sc at 3.68 Å [cuboctahedron]", "Sc": "8 La (4 at 3.40 and 4 at 3.68 Å) and 4 In at 3.44 Å [cuboctahedron]", "In": "8 La (2 at 3.27, 4 at 3.45 and 2 at 3.60 Å) and 2 Sc at 3.44 Å"}, "lowest_mixture_of_other_formulas": [{"formula": "La5In3", "space_group": "I4/mcm", "share_of_atoms": 0.667, "formation_energy_eV_per_atom": -0.547, "structure_is_by_analogy": true}, {"formula": "Sc3In", "space_group": "P6_3/mmc", "share_of_atoms": 0.222, "formation_energy_eV_per_atom": -0.382, "structure_is_from": "the Materials Project"}, {"formula": "La3In", "space_group": "P6_3/mmc", "share_of_atoms": 0.111, "formation_energy_eV_per_atom": -0.392, "structure_is_by_analogy": true}], "energy_above_that_mixture_meV_per_atom": 71}, "notes_on_the_results": {"notes": ["DFT reaches this structure both by itself and after a learned potential has taken the relaxation's first steps. No distortion of lower symmetry was looked for, except any that an order of spins or orbitals brings, so the crystal may be unstable against one.", "The La₃In in the mixture lies 6 meV per atom below a measured form, which is in space group Pm-3m (COD 1538828).", "DFT often gives a metal weak moments that the real one lacks, so this one's may not be real."]}, "run_times": {"relaxation_and_ground_state": ["The learned potential PET-MAD, first guess at the structure, which DFT may not use (6 atoms): 19 s on 4 vCPUs (AMD EPYC).", "r²SCAN single point, 7 runs (6 atoms): from 10 s (75 k-points, spin-polarised) to 70 s (480 k-points, spin-polarised) on 4 vCPUs (AMD EPYC), summing to 3.4 min.", "r²SCAN single point, 6 runs (12 atoms, spin-polarised): from 11 s (140 k-points, light settings) to 38 s (240 k-points) on 16 vCPUs (AMD EPYC), summing to 1.9 min.", "r²SCAN relaxation, 2 runs (6 atoms, spin-polarised): 17 s (120 k-points, 4 steps) and 21 s (224 k-points, 6 steps) on 16 vCPUs (AMD EPYC).", "r²SCAN single point with band energies (12 atoms, 240 k-points, bands at 118 k-points, spin-polarised): 52 s on 16 vCPUs (AMD EPYC).", "Together these used 69 vCPU-minutes."]}}